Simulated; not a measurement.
{"material": "amorphous Hf₅₅Nb₂₅Mg₁₂Al₈ oxide", "family": "amorphous high-κ oxides", "design": {"base": "Hf", "second": "Mg", "second_percent": 12, "third": "Al", "third_percent": 8, "fourth": "Nb", "fourth_percent": 25, "nitrogen": 0}, "nominal_atomic_percent": {"Al": 2.7, "Hf": 18.55, "Mg": 4.05, "Nb": 8.43, "O": 66.27}, "method": "One cell of this glass, which learned potentials quenched from the melt and DFT then relaxed. One cell's values scatter about the glass's. Springs kept the hot anions from pairing. So fast a quench leaves more disorder than a real glass has, and the composition may really crystallise or unmix. VASP then calculated the cells in r²SCAN+rVV10 at one k-point, without spin. A cell counts as relaxed if no force is over 0.15 eV/Å. A learned potential proposes how the ions follow a strain or a field, and directions in which it slides are pinned. That can leave one cell's modulus a fifth too high. The moduli are Voigt's averages, an upper bound. Neighbours are counted within 1.32 times the cation's usual distance to its three nearest anions, and their means are over the cations. The mean bond length averages each kind of bond's median. The formation energy is from the elements' crystals and molecules, whose runs had their own cutoff and k-meshes, with no correction. The electrons' responses are plain r²SCAN's. The spectrum is of independent electrons on a finer mesh, with the empty bands raised by HSE06's shift. Tauc's line is fitted where α is 30,000 to 200,000 per cm, and no gap is given where it ends well below the cells' lowest transitions. The index is at 633 nm, from ε∞ in a finite field, with that spectrum's dispersion.", "check_against_measurements": {"summary": "Against measurements on dense films and bulk glasses of oxides and oxynitrides, this method's mean error, and its root-mean-square error in a change, were: density 1% low and 5% (45 cases); Young's modulus 18% low and 21% (29 cases); index 1% high and 3% (34 cases); dielectric constant κ 3% low and 37% (76 cases); Tauc gap 13% low and 23% (31 cases, and 1 with no value). Over amorphous materials of all sorts, they were 1% high and 2% for 50 bond lengths, and 1% high and 13% for 53 coordination numbers. No formation energy or thermal conductivity was compared.", "properties": {"density": {"bar": "met", "least_change_taken_as_resolved": "12%"}, "Young's modulus": {"bar": "missed, with an error in a change of 21% (23% among films), against a bar of 11% and 64% for predicting no change", "least_change_taken_as_resolved": "26%"}, "refractive index": {"bar": "missed, with an error in a change of 4.1% among films, against a bar of 3.5% and 19% for predicting no change", "least_change_taken_as_resolved": "7%"}, "dielectric constant κ": {"bar": "missed, with an error in a change of 37% (45% among films), against a bar of 15% and 90% for predicting no change", "least_change_taken_as_resolved": "57%"}, "Tauc gap": {"bar": "missed, with an error in a change of 23%, against a bar of 9% and 39% for predicting no change", "least_change_taken_as_resolved": "26%"}, "mean bond length": {"bar": "missed, with an error in a change of 2.7% among films, against a bar of 2% and 22% for predicting no change", "least_change_taken_as_resolved": "4%"}, "mean coordination number": {"bar": "missed, with an error in a change of 13% (15% among films), against a bar of 10% and 69% for predicting no change", "least_change_taken_as_resolved": "17%"}}}, "atoms_in_the_cell": {"Al": 2, "Hf": 19, "Mg": 5, "Nb": 8, "O": 66}, "density_g_per_cm3": 7.184, "youngs_modulus_gpa": 146.769, "mean_coordination": 6.088, "mean_bond_length_angstrom": 2.063, "formation_energy_ev_per_atom": -3.39, "bulk_modulus_gpa": 121.763, "shear_modulus_gpa": 56.488, "failures": [], "structure_from_the_learned_potential": {"cubic_cell_side_angstrom": 10.753, "positions_angstrom": {"Al": [[9.671, 2.801, 7.605], [4.761, 10.393, 7.026]], "Hf": [[7.558, 4.871, 7.846], [0.979, 8.365, 1.566], [5.484, 7.072, 4.101], [1.07, 4.222, 1.47], [2.807, 3.011, 9.861], [6.724, 2.782, 10.52], [2.63, 6.298, 10.265], [4.361, 4.58, 2.424], [9.739, 8.493, 9.092], [1.79, 0.938, 6.844], [2.565, 10.101, 9.726], [7.715, 4.832, 1.878], [6.618, 10.103, 3.896], [7.103, 7.925, 6.714], [4.032, 1.412, 4.421], [3.958, 5.775, 7.212], [1.88, 6.05, 4.265], [5.103, 2.721, 7.632], [7.508, 10.687, 8.451]], "Mg": [[1.494, 9.222, 4.315], [9.556, 10.579, 6.075], [9.007, 2.032, 2.708], [0.024, 1.197, 10.135], [0.481, 2.75, 4.793]], "Nb": [[9.91, 4.763, 9.871], [8.575, 10.225, 0.644], [6.242, 7.457, 10.272], [1.109, 0.936, 2.123], [1.468, 8.233, 7.187], [7.77, 1.869, 5.315], [9.003, 5.132, 4.762], [4.257, 9.877, 1.763]], "O": [[3.95, 0.079, 0.144], [5.642, 4.65, 7.113], [7.548, 10.659, 5.652], [1.421, 2.396, 0.56], [5.169, 7.072, 6.114], [7.103, 8.241, 4.728], [8.0, 6.096, 6.119], [2.012, 1.405, 4.851], [5.344, 8.664, 2.955], [0.774, 7.556, 3.417], [2.187, 4.434, 3.077], [7.242, 0.728, 10.412], [6.151, 5.443, 3.228], [2.748, 9.077, 2.52], [9.879, 4.683, 1.12], [0.278, 2.599, 2.764], [7.09, 6.607, 0.844], [6.983, 2.988, 8.489], [4.732, 2.536, 9.813], [10.0, 2.774, 9.38], [9.605, 4.682, 7.935], [8.462, 3.528, 6.241], [4.474, 3.096, 3.602], [4.856, 10.369, 5.234], [10.62, 7.481, 7.239], [9.956, 8.775, 0.569], [2.464, 6.879, 8.242], [2.882, 0.922, 2.56], [3.196, 4.491, 0.627], [10.021, 6.617, 9.736], [1.393, 6.377, 1.16], [0.769, 10.003, 6.146], [5.169, 0.398, 2.807], [2.483, 8.278, 10.708], [4.633, 6.433, 9.742], [0.438, 10.173, 2.973], [9.724, 0.838, 1.212], [3.128, 9.883, 7.689], [7.934, 4.626, 10.022], [5.964, 9.209, 7.721], [7.35, 1.28, 3.572], [1.235, 10.559, 0.488], [9.655, 1.454, 4.775], [7.703, 8.899, 9.896], [5.938, 2.283, 5.726], [1.222, 4.648, 9.95], [2.285, 7.83, 5.527], [5.721, 0.794, 8.003], [2.869, 5.203, 5.778], [3.713, 1.496, 6.639], [8.29, 3.696, 3.733], [0.463, 2.4, 6.821], [3.369, 3.986, 8.195], [7.071, 6.768, 8.466], [7.745, 9.757, 2.19], [5.841, 4.138, 1.072], [8.7, 1.252, 7.319], [9.474, 10.575, 9.455], [0.122, 4.866, 4.832], [8.755, 6.129, 3.285], [7.986, 2.904, 1.287], [5.263, 8.715, 0.436], [1.946, 1.264, 8.969], [0.869, 9.236, 8.813], [3.728, 6.388, 3.339], [8.657, 9.125, 7.405]]}}, "structure_relaxed_by_dft": {"cubic_cell_side_angstrom": 10.744, "positions_angstrom": {"Al": [[9.662, 2.807, 7.603], [4.759, 10.392, 7.032]], "Hf": [[7.552, 4.879, 7.847], [0.973, 8.336, 1.562], [5.477, 7.072, 4.088], [1.077, 4.207, 1.48], [2.804, 2.993, 9.851], [6.723, 2.779, 10.511], [2.618, 6.278, 10.248], [4.359, 4.588, 2.415], [9.73, 8.479, 9.074], [1.793, 0.939, 6.836], [2.563, 10.081, 9.725], [7.706, 4.836, 1.865], [6.62, 10.097, 3.894], [7.084, 7.926, 6.701], [4.06, 1.419, 4.434], [3.966, 5.779, 7.222], [1.889, 6.038, 4.268], [5.102, 2.726, 7.635], [7.508, 10.68, 8.445]], "Mg": [[1.491, 9.208, 4.303], [9.552, 10.568, 6.06], [9.005, 2.041, 2.708], [0.026, 1.186, 10.128], [0.483, 2.744, 4.8]], "Nb": [[9.908, 4.751, 9.87], [8.571, 10.214, 0.644], [6.218, 7.478, 10.25], [1.102, 0.921, 2.125], [1.47, 8.229, 7.18], [7.759, 1.876, 5.319], [8.991, 5.143, 4.75], [4.228, 9.9, 1.789]], "O": [[3.927, 0.101, 0.155], [5.645, 4.645, 7.112], [7.543, 10.647, 5.656], [1.435, 2.378, 0.572], [5.16, 7.066, 6.107], [7.097, 8.229, 4.716], [7.985, 6.099, 6.119], [2.03, 1.429, 4.862], [5.326, 8.68, 2.953], [0.768, 7.539, 3.424], [2.202, 4.427, 3.08], [7.247, 0.728, 10.404], [6.146, 5.437, 3.223], [2.73, 9.042, 2.51], [9.878, 4.678, 1.13], [0.29, 2.593, 2.774], [7.049, 6.613, 0.836], [6.994, 2.988, 8.483], [4.735, 2.527, 9.795], [9.981, 2.769, 9.384], [9.6, 4.686, 7.938], [8.467, 3.536, 6.237], [4.466, 3.093, 3.573], [4.862, 10.355, 5.241], [10.603, 7.479, 7.225], [9.95, 8.771, 0.552], [2.447, 6.859, 8.233], [2.884, 0.858, 2.584], [3.194, 4.473, 0.623], [10.05, 6.61, 9.731], [1.398, 6.348, 1.166], [0.768, 10.002, 6.135], [5.183, 0.425, 2.811], [2.448, 8.254, 10.684], [4.622, 6.429, 9.696], [0.42, 10.15, 2.968], [9.727, 0.842, 1.21], [3.124, 9.862, 7.683], [7.93, 4.638, 10.027], [5.951, 9.201, 7.743], [7.356, 1.281, 3.573], [1.235, 10.536, 0.492], [9.641, 1.462, 4.765], [7.696, 8.901, 9.891], [5.91, 2.282, 5.69], [1.224, 4.622, 9.944], [2.287, 7.833, 5.52], [5.74, 0.805, 7.979], [2.877, 5.201, 5.782], [3.725, 1.478, 6.662], [8.28, 3.706, 3.725], [0.459, 2.395, 6.823], [3.368, 3.977, 8.189], [7.074, 6.776, 8.46], [7.749, 9.749, 2.195], [5.843, 4.139, 1.062], [8.702, 1.257, 7.309], [9.468, 10.567, 9.443], [0.122, 4.864, 4.807], [8.739, 6.147, 3.276], [7.993, 2.906, 1.281], [5.218, 8.722, 0.42], [1.934, 1.249, 8.965], [0.86, 9.235, 8.799], [3.723, 6.391, 3.33], [8.644, 9.119, 7.398]]}}, "run_times": ["melt and quench on the learned potential PET-MAD-S 1.6 (with VASP's single points, to correct its pressure), 6 runs (98 to 104 atoms): 3,915 to 9,745 s each on 4 vCPUs (AMD EPYC, Intel Xeon).", "r²SCAN+rVV10 relaxation in VASP, 6 runs (98 to 104 atoms): 303 to 1,002 s each on 16 vCPUs (AMD EPYC, Intel Xeon).", "r²SCAN response to a field in VASP, 4 runs (98 to 104 atoms): 1,710 to 3,295 s each on 16 vCPUs (AMD EPYC).", "r²SCAN+rVV10 force constants in VASP, 4 runs (98 to 104 atoms): 604 to 1,312 s each on 16 vCPUs (AMD EPYC, Intel Xeon).", "r²SCAN+rVV10 elastic constants in VASP, 6 runs (98 to 104 atoms): 1,040 to 1,584 s each on 16 vCPUs (AMD EPYC, Intel Xeon).", "HSE06 levels in VASP, 4 runs (98 to 104 atoms): 202 to 304 s each on 16 vCPUs (AMD EPYC, Intel Xeon).", "r²SCAN optical spectrum in VASP, 4 runs (98 to 104 atoms): 876 to 1,064 s each on 16 vCPUs (AMD EPYC, Intel Xeon)."]}